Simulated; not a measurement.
{"formula": "Sm2MgIrO6", "space_group": "P2_1/c", "property": "band gap", "method": {"name": "HSE06, without phonons or spin–orbit coupling", "program": "our DFT code", "known_error": "In our one test on a magnet of a 4d or 5d metal HSE06's gap was about 2 eV wider than the measured one, and in 44 magnetic insulators of 3d metals it missed by 0.7 eV on average."}, "notes": ["Whether the gap is direct is judged in the zone of the magnetic cell, which is twice as large as the crystal's primitive cell and folds its bands.", "Real 4f levels can lie within the gap, and absorb light below it.", "Spin–orbit coupling, which is left out, may change this gap.", "An atomic sphere holds only a third to three quarters of a 4d or 5d ion's spin.", "The remaining notes are on the crystal's structure and ground state.", "Sm is calculated as trivalent, with its 4f electrons held in the core, so their moment and levels are left out. Its PAW file is pslibrary's, regenerated with an added f projector that was set by agreement with VASP.", "Sm's empty 4f level may really lie below the conduction band, and narrow the gap.", "The ground state's values with spin–orbit coupling are our DFT code's without it, plus the changes that VASP finds in r²SCAN, since our DFT code can't add it with our PAW files that hold 4f electrons in the core.", "The magnetic orders were compared without spin–orbit coupling, which is strong on Ir, and can change which is lowest.", "r²SCAN can choose the wrong magnetic order, or give one to a crystal that really has none."], "caution": "Some of these results are doubtful; see the notes after them.", "values": {"band_gap_eV": 1.52, "gap_type": "direct", "least_direct_gap_eV": 1.52, "band_gap_with_spin_orbit_eV": null, "sizes_of_the_largest_moments_within_atomic_spheres_μB": {"Ir": 0.51}}, "structure": {"cell": {"a": 5.386, "b": 5.723, "c": 9.399, "beta": 125.06}, "sites": [["Sm", "4e", 0.27, 0.0689, 0.748], ["Mg", "2a", 0, 0, 0], ["Ir", "2d", 0.5, 0, 0.5], ["O", "4e", 0.1487, 0.0311, 0.2528], ["O", "4e", 0.2473, 0.7011, 0.0547], ["O", "4e", 0.3659, 0.2044, 0.053]], "relaxed_in": "r²SCAN", "starting_structure": "a calculated one from the Materials Project"}, "ground_state": {"method": "r²SCAN", "program": "our DFT code", "energy_above_hull_meV_per_atom": 0, "band_gap_eV": 0.29, "band_gap_with_spin_orbit_eV": 0.38, "magnetic_order_without_4f_moments": "antiferromagnetic"}, "notes_on_the_results": {"notes": ["HSE06 can hold up moments and open a false gap in a compound of a 4d or 5d metal that is really a metal, as many ruthenates and molybdates are.", "HSE06 with spin–orbit coupling isn't set up here for magnets. The change that the coupling makes in VASP's r²SCAN would leave a gap of 1.61 eV, but what it does to this partly filled shell there needn't hold in HSE06.", "The remaining notes are on the crystal's structure and ground state.", "The ground state's band edges weren't searched for again with spin–orbit coupling, so its gap with that may be too wide.", "Spin–orbit coupling takes the ground state's largest spin moment from 0.45 to 0.28 μB, as VASP has it in r²SCAN."]}, "run_times": {"this_property": ["Our DFT code, HSE06 single point with band energies, 2 runs (40 atoms, 18 k-points, spin-polarised): 14 min (bands at 5 k-points) and 16 min (bands at 7 k-points) on 32 vCPUs (AMD EPYC)."]}}